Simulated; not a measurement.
{"what": "Modifying a surface, as before an etch: added Cl, on bare Pd(111)", "coverage": "9 Cl atoms in the cell, which is 11.4 per nm², or 3/4 for each (1×1) cell of the unreconstructed face", "series": "The coverage changes, through 1, 3, 4, 6, 9 and 12 in the cell.", "method": "Plane-wave PAW DFT in our DFT code, with a smooth cutoff centred on 570 eV, a shifted 4×4 mesh, a dipole correction, and Gaussian smearing of 0.2 eV, extrapolated to zero. Slabs and gases were relaxed in r²SCAN+rVV10. RPBE and rev-vdW-DF2 are single points on the r²SCAN+rVV10 structures and lattice, and of those only rev-vdW-DF2 has dispersion. The cell keeps the untreated lattice, so a modified layer can be strained. Energies have no zero-point, thermal or spin–orbit terms, and none is a barrier. Each slab's energy had a search for lower electronic states, spin-polarised ones included. Each gas is the lowest of a few shapes, in each functional's own lowest spin, which needn't be the measured ground state.", "starting_surface": "Pd₆₀, over 78.6 Å². The slab was cut from the bulk crystal, with 5 atomic layers. The lowest 2 are held at the bulk's places.", "search": "Basin hopping with short anneals, on the learned potentials PET-MAD-XS and PET-MAD-S (1.6), which have no spin, tried 12,799 structures, with the added atoms on the surface, in its bonds and beneath it. From the lowest, 200 more were tried on another learned potential. The lowest structures on like materials, at a lower coverage (repeated at other sites) and with other added elements were also tried here, first on a learned potential. The surface's own atoms could move, but none was added or lost. A structure didn't count if a molecule had come off, if two like added atoms had bonded, if one lay among the held atoms, or if it stood over 6 Å above the starting top. DFT calculated 20 of them and relaxed 12, with PET-MAD-S choosing the optimiser's steps. The lowest in this cell needn't be the real surface's form, nor one that it can reach.", "known_errors": "This kind's check against measurements passed for structures, and missed for energies and levels. In r²SCAN+rVV10, 25 bond lengths of adatoms on metals, Si and Ge were off by a mean 1.3% (0.03 Å), and the commonest site was right in all 30 layers, though for I on Ni(100) the lowest structure was a rebuilt one, and not the measured overlayer. It overbound H, O, Cl and I on metals by a mean 12% of the bond to the free atom (0.41 eV in 14 cases, against a mark of 8%), and by 28% in the four with a halogen. On those 14, rev-vdW-DF2 erred by 12% and RPBE by 5%. They take the lowest calculated coverage, which can be below the measured one. In r²SCAN+rVV10, eight changes of a work function, ionisation energy or electron affinity were off by a mean 38% (0.51 eV, against a mark of 25%), and 11 of 12 measured signs were right. The largest error was 87% (2.6 eV), for O on diamond, where the search found a rebuilt layer that the real surface needn't have. Against nine measured enthalpies of reactions among main-group gases, the bare electronic energies were off by a mean 2% (0.16 eV) in r²SCAN+rVV10, 8% in RPBE, 5% in rev-vdW-DF2 and 2% in HSE06. Against four of tungsten's fluorides, which also lack spin–orbit coupling, r²SCAN+rVV10 overbound by a mean 7% (0.9 eV). Removal energies haven't been checked against measurements, and aren't etch rates. They can jump by several eV between coverages, with how well the hole heals. Of about 1,600 whose remaining atoms another calculation also reached, a fifth were over 10% lower with the rest in its lowest known form. RPBE's removal energies can be far below the others'. In one test each on Si, TiN and HfO₂, relaxing the slabs in RPBE at its own volume raised them by 1, 5 and 19% (up to 0.65 eV), which closed under a fifth of that difference. A second search, twice as hard and from another seed, ended over 0.05 eV a cell above or below the first in 3 of 78 plain overlayers, and in 33 of 76 rebuilt layers. Those 33 differed by a median 3% of the mean reaction energy (0.04 eV), and four by over 10%. On the same structures and one k-point, VASP differed from our DFT code by a mean 0.7% in both 173 reaction energies (0.01 eV) and 100 removal energies (0.03 eV). Lower structures can still have been missed. A rebuilt layer's shift of levels depends on the structure that its search ended in, which all the methods share. In 76 such layers a second search moved it by a mean 22% (0.24 eV) in r²SCAN+rVV10, and by up to 2 eV, with a change of sign. It moved 78 plain overlayers' shifts by a mean 4%, and seven of those by 0.05 to 0.5 eV.", "doubts": ["Some of these results are doubtful; see the notes after them."], "lowest_structure_in_r²SCAN+rVV10": "Back bonds broken in the cell: 16. Added atoms that lie beneath a neighbour: 4. Atoms other than H, N, O, S and halogens that lie over 1.2 Å from the starting places that they best match: 2 Pd (up to 3.2 Å; 2 lifted by over 1.5 Å, and at most 3.1).", "reaction_energies_eV (negative is downhill)": [{"reaction": "1/2 Cl₂(g) → Cl(surface)", "mean_from_the_starting_surface": {"r²SCAN+rVV10": -1.46, "RPBE": -0.8, "rev-vdW-DF2": -1.25}, "methods_on_its_sign": "they agree", "mean_from_6_to_9_in_the_cell": {"r²SCAN+rVV10": -0.96, "RPBE": -0.64, "rev-vdW-DF2": -0.84}}, {"reaction": "Cl(g) → Cl(surface)", "mean_from_the_starting_surface": {"r²SCAN+rVV10": -2.76, "RPBE": -2.1, "rev-vdW-DF2": -2.67}, "methods_on_its_sign": "they agree"}, {"reaction": "HCl(g) → Cl(surface) + 1/2 H₂(g)", "mean_from_the_starting_surface": {"r²SCAN+rVV10": -0.49, "RPBE": 0.1, "rev-vdW-DF2": -0.39}, "methods_on_its_sign": "they disagree, though the two with dispersion agree"}], "taking_off_an_atom": {"about": "The energy to take one atom of the surface into the gas, alone or with ligands from within 5 Å. PET-MAD-S ranked up to 12 unlike atoms that have enough within that reach, mostly with only their own and the nearest others, and DFT relaxed what the easiest of those left behind. That had no further search, so each value is an upper bound on its reaction's energy in this cell. A lone atom was taken from a modified site. Bonds and moves are net changes, since a like atom can drop into the hole. Only these products were tried.", "from_this_surface": [{"leaves_as": "Pd(g)", "its_unpaired_electrons_in_r²SCAN+rVV10": 0, "energy_eV": {"r²SCAN+rVV10": 4.71, "RPBE": 2.96, "rev-vdW-DF2": 4.22}, "methods_on_the_sign": "they agree", "bonds_cut": {"Pd–Pd": 7, "Pd–Cl": 2}, "atoms_tried": 12, "largest_move_of_the_rest_Å": 0.66, "doubts": ["Some of these results are doubtful; see the notes after them."], "notes_on_the_results": {"doubts": ["It's magnetic in r²SCAN+rVV10 (23.1 μB over all atoms) but hardly or not at all in RPBE, so that may be r²SCAN's known excess of magnetism.", "In r²SCAN+rVV10 the program warned of: unconfirmed state.", "In RPBE the program warned of: unconfirmed state.", "In rev-vdW-DF2 the program warned of: unconfirmed state."]}}, {"leaves_as": "PdCl₂(g)", "its_unpaired_electrons_in_r²SCAN+rVV10": 2, "energy_eV": {"r²SCAN+rVV10": 2.92, "RPBE": 1.45, "rev-vdW-DF2": 2.72}, "methods_on_the_sign": "they agree", "bonds_cut": {"Pd–Pd": 1, "Pd–Cl": 4}, "net_bonds_gained_by_the_rest": {"Pd–Pd": 2, "Pd–Cl": 2}, "its_ligands": "It had 2 of its 2 ligands already.", "atoms_tried": 12, "largest_move_of_the_rest_Å": 3.05, "doubts": ["Some of these results are doubtful; see the notes after them."], "notes_on_the_results": {"doubts": ["It's magnetic in r²SCAN+rVV10 (23.4 μB over all atoms) but hardly or not at all in RPBE, so that may be r²SCAN's known excess of magnetism.", "In r²SCAN+rVV10 the program warned of: unconfirmed state.", "In RPBE the program warned of: unconfirmed state.", "In rev-vdW-DF2 the program warned of: unconfirmed state."]}}], "from_the_starting_surface": [{"leaves_as": "Pd(g)", "its_unpaired_electrons_in_r²SCAN+rVV10": 0, "energy_eV": {"r²SCAN+rVV10": 5.48, "RPBE": 3.9, "rev-vdW-DF2": 4.99}, "methods_on_the_sign": "they agree", "bonds_cut": {"Pd–Pd": 9}, "atoms_tried": 1, "largest_move_of_the_rest_Å": 0.06, "doubts": ["Some of these results are doubtful; see the notes after them."], "notes_on_the_results": {"doubts": ["It's magnetic in r²SCAN+rVV10 (23.8 μB over all atoms) but hardly or not at all in RPBE, so that may be r²SCAN's known excess of magnetism.", "In r²SCAN+rVV10 the program warned of: unconfirmed state.", "In RPBE the program warned of: unconfirmed state.", "In rev-vdW-DF2 the program warned of: unconfirmed state."]}}]}, "the_modified_layer": {"about": "All in r²SCAN+rVV10, as means over each group. For the surface's own atoms, two numbers are the values before and after the modification. Bonds are judged by distance. A back bond joins two of the starting surface's atoms, other than H and terminal groups, and counts as broken once it's 25% longer or another atom has gone into it. ICOHP (more negative for a stronger covalent bond, and not a bond energy) and the bond order ICOBI come from our DFT code's own, still provisional projection, and compare only between bonds of the same elements. Bader's charges are left out where their basins are in doubt. Löwdin's depend on the projection, and show only trends.", "added_atoms": [{"atoms": "3 Cl, bonded to 2 Pd", "height_over_those_Å": 1.24, "Bader_charge_e": -0.35, "Löwdin_charge_e": -0.25, "Cl–Pd": {"length_Å": 2.349, "range_Å": [2.3, 2.46], "ICOHP_eV": -2.23, "ICOBI": 0.37}}, {"atoms": "3 Cl, bonded to 2 Pd, with at least one of those over 0.6 Å above it", "height_over_those_Å": 0.76, "Bader_charge_e": -0.38, "Löwdin_charge_e": -0.27, "Cl–Pd": {"length_Å": 2.338, "range_Å": [2.3, 2.38], "ICOHP_eV": -2.32, "ICOBI": 0.36}}, {"atoms": "2 Cl, bonded to 3 Pd", "height_over_those_Å": 1.38, "Bader_charge_e": -0.39, "Löwdin_charge_e": -0.26, "Cl–Pd": {"length_Å": 2.435, "range_Å": [2.37, 2.53], "ICOHP_eV": -1.62, "ICOBI": 0.23}}, {"atoms": "1 Cl, bonded to 3 Pd, with at least one of those over 0.6 Å above it", "height_over_those_Å": 1.09, "Bader_charge_e": -0.4, "Löwdin_charge_e": -0.28, "Cl–Pd": {"length_Å": 2.47, "range_Å": [2.34, 2.62], "ICOHP_eV": -1.68, "ICOBI": 0.26}}], "lowest_and_highest_added_atom_over_the_starting_top_Å": [0.27, 3.99], "mean_distance_to_the_nearest_like_added_atom_Å": {"Cl": 3.24}, "the_surface's_atoms": [{"atoms": "9 Pd, bonded to 1 Cl of the added atoms", "rise_Å": 0.0, "Bader_charge_e": [-0.03, 0.16], "change_of_Löwdin_charge_e": 0.16, "size_of_the_Hirshfeld_moment_μB": [0.36, 0.4], "back_bonds_an_atom": {"before": 9.3, "kept": 8.4, "broken": 0.9}, "kept_back_bonds": {"to": "Pd", "length_Å": [2.754, 2.754], "ICOHP_eV": [-0.9, -0.87], "ICOBI": [0.166, 0.156]}}, {"atoms": "2 Pd, bonded to 2 Cl of the added atoms", "rise_Å": 0.01, "Bader_charge_e": [-0.04, 0.25], "change_of_Löwdin_charge_e": 0.23, "size_of_the_Hirshfeld_moment_μB": [0.35, 0.3], "back_bonds_an_atom": {"before": 9.0, "kept": 7.0, "broken": 2.0}, "kept_back_bonds": {"to": "Pd", "length_Å": [2.755, 2.763], "ICOHP_eV": [-0.9, -0.83], "ICOBI": [0.168, 0.15]}}, {"atoms": "2 lifted Pd, bonded to 4 Cl of the added atoms", "rise_Å": 3.08, "Bader_charge_e": [-0.04, 0.69], "change_of_Löwdin_charge_e": 0.52, "size_of_the_Hirshfeld_moment_μB": [0.35, 0.03], "back_bonds_an_atom": {"before": 9.0, "kept": 1.0, "broken": 8.0}, "kept_back_bonds": {"to": "Pd", "length_Å": [2.75, 3.079], "ICOHP_eV": [-0.96, -0.17], "ICOBI": [0.18, 0.053]}}], "broken_back_bonds_in_the_cell": 16, "the_cell's_net_and_summed_absolute_moments_μB": {"before": [24.22, 24.2], "after": [23.0, 23.0]}}, "levels_eV": {"work_function_before_and_after": {"r²SCAN+rVV10": [5.26, 6.04], "RPBE": [5.03, 5.71], "rev-vdW-DF2": [5.5, 6.0]}, "its_change": {"r²SCAN+rVV10": 0.78, "RPBE": 0.68, "rev-vdW-DF2": 0.5}}, "other_structures": {"others_that_r²SCAN+rVV10_relaxed_to_within_0.01_to_0.2_eV_a_cell": 3, "some_with_other_sites_or_bonds (which needn't be the next lowest)": [{"r²SCAN+rVV10_energy_above_this_one_eV_a_cell": 2.27, "added_atoms": "3 Cl bonded to 1 Pd; 3 Cl bonded to 3 Pd, in an fcc hollow; 3 Cl bonded to 3 Pd, in an hcp hollow. Broken bonds of the surface's own: 0."}]}, "structure": {"about": "Relaxed in r²SCAN+rVV10, in Cartesian Å, and without its 36 deepest atoms.", "cell": [[9.529, 0.0, 0.0], [-4.765, 8.253, 0.0], [0.0, 0.0, 28.0]], "added": ["Cl -0.91 3.31 14.97", "Cl 6.39 1.28 14.94", "Cl -2.78 5.61 13.34", "Cl 4.28 3.48 13.29", "Cl 3.48 7.28 13.28", "Cl 1.15 1.25 13.08", "Cl 0.79 4.83 12.90", "Cl -0.15 8.24 12.70", "Cl 7.50 2.20 11.25"], "others": ["Pd 6.46 3.46 14.10", "Pd 8.53 1.18 14.03", "Pd -0.71 4.20 11.06", "Pd 4.04 4.14 11.01", "Pd -3.16 5.51 11.01", "Pd 4.01 6.93 11.00", "Pd 1.52 0.04 10.98", "Pd 1.57 2.75 10.98", "Pd 6.41 0.06 10.92", "Pd 3.94 1.45 10.91", "Pd 1.67 5.54 10.89", "Pd -0.81 6.89 10.87", "Pd 7.91 2.72 8.86", "Pd 5.58 4.12 8.77", "Pd -3.96 6.87 8.77", "Pd 3.22 5.50 8.75", "Pd 0.76 1.38 8.75", "Pd 3.17 2.77 8.74", "Pd -1.58 5.50 8.74", "Pd 3.18 8.25 8.74", "Pd 0.80 4.13 8.71", "Pd 3.15 0.02 8.70", "Pd 5.54 1.39 8.70", "Pd 0.81 6.89 8.67"]}, "notes_on_the_results": {"doubts": ["It's magnetic in r²SCAN+rVV10 (23.0 μB over all atoms) but hardly or not at all in RPBE, so that may be r²SCAN's known excess of magnetism.", "In r²SCAN+rVV10 the program warned of: unconfirmed state.", "In RPBE the program warned of: unconfirmed state.", "In rev-vdW-DF2 the program warned of: unconfirmed state.", "Of the starting surface: It's magnetic in r²SCAN+rVV10 (24.2 μB over all atoms) but hardly or not at all in RPBE, so that may be r²SCAN's known excess of magnetism."]}, "run_times": ["r²SCAN+rVV10 relaxation of the starting surface in our DFT code, with other functionals' single points (60 atoms): 1,795 s on 16 vCPUs (AMD EPYC).", "r²SCAN+rVV10 relaxations of a gas in our DFT code, with other functionals' single points, 6 runs (1 to 3 atoms): 29 to 2,171 s each on 8 vCPUs (AMD EPYC).", "relaxations with the treatment undone, on the learned potential PET-MAD-S (1.6): 26 s on 32 vCPUs (Intel Xeon 6975P-C).", "r²SCAN+rVV10 relaxations of the surfaces that products leave behind, in our DFT code, with other functionals' single points, 2 runs (59 to 68 atoms): 1,076 to 3,224 s each on 32 vCPUs (AMD EPYC).", "basin hopping on the learned potentials PET-MAD-XS and PET-MAD-S (1.6), 2 runs (69 atoms): 1,015 to 1,245 s each on 16 vCPUs (AMD EPYC, Intel Xeon).", "random changes to structures, with no calculation: 7 s on 4 vCPUs (AMD EPYC).", "relaxations with a learned potential, and not DFT, 6 runs (69 atoms): 1 to 22 s each on one shared H100.", "r²SCAN+rVV10 relaxations of a coverage's candidates in our DFT code, with other functionals' single points (69 atoms): 7,026 s on 32 vCPUs (AMD EPYC)."]}